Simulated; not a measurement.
{"formula": "ScTiRh6", "space_group": "P4/mmm", "property": "optical response and colour of a metal", "method": {"name": "r²SCAN", "program": "dft", "known_error": "In our tests on 21 metals, its reflectance near 633 nm missed the measured one by 4 percentage points in the median, but by 19 to 28 in copper, TiN and AuAl₂, and in an earlier test by 38 in VN."}, "notes": ["The spectrum is that of independent particles, without local fields or spin–orbit coupling. The free electrons' damping isn't calculated, but taken as 0.1 eV. The transitions between bands are smeared by 0.1 eV, and their lifetimes, which would smooth peaks and dips, are left out.", "A reflectance is a flat surface's at normal incidence, and the colour is that of its mirror reflection in daylight. They and ε are means over polarisations. The film is free-standing and has that mean ε, and the sunlight is AM1.5G. The sphere is far smaller than the wavelength, and a value for a range is a mean over photon energy. The dip is the lowest clear local minimum from 390 to 750 nm, and its place is only rough.", "The lowest plasmon is taken as the first energy at which ε₁ rises through zero with an ε₂ under 2, or under 5 if that zero is sharp. The strongest peak of energy loss can lie far higher. Over 8 eV ε₁ often grazes zero, so the plasmon can be many eV wide, and another zero could have counted. Its energy hasn't been tested against measurement."], "values": {"unscreened_plasma_energy_of_free_electrons_eV": 5.72, "least_unscreened_plasma_energy_over_polarisations_eV": 5.48, "polarisation_of_plasmon_and_onset": "none, as they are those of the mean ε", "lowest_plasmon_eV": 9.74, "interband_onset_eV": null, "reflectance_percent": {"450 nm": 57, "550 nm": 66, "633 nm": 66, "650 nm": 67}, "permittivity_at_633_nm": {"ε1": -9.8, "ε2": 31}, "dip_in_reflectance": {"wavelength_nm": 440, "reflectance_percent": 56}, "interband_ε2": {"0.5 eV": 49, "0.75 eV": 43, "1 eV": 69, "1.25 eV": 65, "1.5 eV": 45, "2 eV": 30, "3 eV": 24, "5 eV": 8.5}, "plasmonic_quality_−ε1/ε2_at_633_nm": 0.32, "colour_CIELAB": {"L*": 85, "a*": -1, "b*": 7, "C*": 7}, "sunlight_absorbed_by_an_opaque_piece_percent": 31, "daylight_through_a_10_nm_film_percent": 15, "width_of_hyperbolic_range_eV": 0.0, "absorption_of_a_small_sphere_in_water_um2_per_um3": {"400 to 700 nm": 11, "700 to 1350 nm": 2.6}, "mean_interband_ε2_from_800_to_2500_nm": 56}, "structure": {"cell": {"a": 3.859, "c": 7.723}, "sites": [["Sc", "1a", 0, 0, 0], ["Ti", "1b", 0, 0, 0.5], ["Rh", "1c", 0.5, 0.5, 0], ["Rh", "1d", 0.5, 0.5, 0.5], ["Rh", "4i", 0, 0.5, 0.2594]], "relaxed_in": "r²SCAN", "starting_structure": "a guess, made by putting other elements into another crystal's structure, and relaxing or resizing it with learned potentials"}, "ground_state": {"method": "r²SCAN", "program": "dft", "energy_above_hull_meV_per_atom": 1, "magnetic_order": "none"}, "notes_on_the_results": {"notes": ["The free electrons' plasma energy is 5.72 eV (5.8 across c and 5.5 along c). The mean ε₁ first rises through zero at 0.79 eV, but with an ε₂ of 53 that is too damped to count as a plasmon. The lowest zero that is sharp, or has little loss, is the plasmon at 9.74 eV.", "Up to 8 eV, the mean ε₂ of the transitions between bands has local peaks of 79 at 1.1 eV and 26 at 3.2 eV. It is already over 1 at 0.3 eV, the lowest energy that is looked at, so no onset is given. A clear window, in which it stays under 1 just above the plasmon, is looked for only where the plasmon lies under 5 eV.", "At 633 nm, depending on the polarisation, it reflects 67% across c and 65% along c, a contrast of 2 points.", "The absorption of a small sphere of it in water has no strong, clear peak between 0.5 and 5 eV, but rises to 54 μm² per μm³ by 5 eV. The sphere's plasmon needs ε₁ near −3.5 and a small ε₂.", "From 2.80 eV to 3.10 eV, ε₁ is negative for one polarisation and positive for another, and that is the widest of several such stretches. But to count as hyperbolic it has to be larger in size than ε₂ in both, and no such range is 0.05 eV wide. Within that stretch it comes nearest at 2.92 eV, where ε is −3.5 + 23i across c and 2.7 + 22i along c."]}, "run_times": {"this_property": ["r²SCAN single point with independent-particle optics (8 atoms, 512 k-points, 76 empty bands, k·p interpolation between the k-points): 14 min on 4 vCPUs (AMD EPYC)."]}}